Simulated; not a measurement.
{"formula": "Ti3Zn2O", "space_group": "P4_132", "property": "electric field gradients and quadrupole couplings", "method": {"name": "r²SCAN", "program": "dft", "known_error": "In our tests on 74 crystals, none a known magnet or with a U, 83 quadrupole couplings lay typically 10% from the measured ones, but small ones can be far off, and in four salts with nearly degenerate d orbitals Fe's Mössbauer splittings were mostly 1.6 to 3 times too large."}, "notes": ["The gradients are for atoms at rest. Vzz is the tensor's principal value of largest size. A coupling is the size of eQVzz/h, for the isotope's tabulated quadrupole moment Q (Stone, IAEA, INDC(NDS)-0833, 2021).", "The gradients are those of the magnetic state, whose order, uneven filling of the orbitals or slight distortion can give a site a gradient or an asymmetry that the structure's symmetry forbids. Where it makes a site's atoms differ, the largest is given. An NQR line leaves out the hyperfine field of that order, which would split it."], "caution": "Some of these results are doubtful; see the notes after them.", "structure": {"cell": {"a": 6.808}, "sites": [["Ti", "12d", 0.125, 0.2084, 0.4584], ["Zn", "8c", 0.0717, 0.0717, 0.0717], ["O", "4a", 0.375, 0.375, 0.375]], "relaxed_in": "r²SCAN", "starting_structure": "a calculated one from the Alexandria database"}, "values": {"sites": {"Ti": {"Vzz_1e21_V_per_m2": 3.2, "asymmetry": 0.9, "isotope": "49Ti", "quadrupole_coupling_size_MHz": 19.1, "highest_NQR_line_MHz": 3.74}, "Zn": {"Vzz_1e21_V_per_m2": -2.87, "asymmetry": 0.0, "Vzz_axis": "along ⟨111⟩", "isotope": "67Zn", "quadrupole_coupling_size_MHz": 8.47, "highest_NQR_line_MHz": 2.54}, "O": {"Vzz_1e21_V_per_m2": 0.98, "asymmetry": 0.0, "isotope": "17O", "quadrupole_coupling_size_MHz": 0.604, "highest_NQR_line_MHz": 0.181}}}, "ground_state": {"method": "r²SCAN", "program": "dft", "energy_above_hull_meV_per_atom": 0, "magnetic_order": "ferromagnetic", "kind_of_order_is_decided_in_this_method": false}, "notes_on_the_results": {"notes": ["Among the atoms of Zn, Vzz lies along 4 different directions.", "At Ti and O, a coarser mesh of k-points may change the gradient by up to a quarter, or by 0.04 × 10²¹ V/m² where it is small.", "Where the asymmetry is near 1, Vzz's sign and axis say little.", "The remaining notes are on the crystal's structure and ground state.", "The magnetic order is undecided, since the lowest states are too close to rank with confidence. DFT often gives a metal weak moments that the real one lacks, so this one's may not be real."]}, "run_times": {"this_property": ["r²SCAN single point with electric field gradients, 2 runs (24 atoms, spin-polarised): 39 s (250 k-points) and 85 s (686 k-points) on 16 vCPUs (AMD EPYC)."]}}